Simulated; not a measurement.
{"series": "A molecule breaks one of a surface atom's bonds (the etchant: HF; the proton's relay: NH₃; the surface: α-cristobalite SiO₂(101) with 4.9 NH₂ per nm²; the site: 1; the bond: to *O (a back bond); the atom's bonds to the solid: 3)", "what_changes": "the atom's end groups", "about": "These values are gathered from the members' own records, and the series may have further members that aren't given here. A pair of members is compared in the methods that have both. The methods disagree on it if two put it in opposite orders, each by more than any stated margin, and it's otherwise too close to tell if one is within that margin. Signs are counted likewise. A percentage is null where the mean size is within the margin. Agreement between methods doesn't show that they're right.", "quantities": [{"quantity": "the barrier from the lowest earlier minimum on the surface to the saddle, in eV", "methods_and_checks": ["Plane-wave PAW DFT on slabs in VASP 6.6.1, with no zero-point terms. A learned potential proposed the structures, r²SCAN+rVV10 converged them, and any other method is a single point on those. Where 17 saddles from the same search were set against experiments, mostly for small molecules on silicon and metals, r²SCAN+rVV10's energy from the gas was off by 0.38 eV on average (70% of their mean size), and too low in 16. Against seven measured activation energies of eliminations from silanes, halodisilanes and germanes in the gas, r²SCAN+rVV10 with zero-point terms was off by 0.18 eV on average (8%), and missed our mark on the changes between like reactions (0.28 eV off, or about 100% of their mean size). On those molecules ωB97M-V (7%) and CCSD(T) (5%) met our marks. The highest step of one atom's removal didn't predict the measured activation energies of eight whole etches of Si and SiO₂, and missed our mark. Three of those, all by halogens or their atoms, had a stage for which no path to a stable product was found, and the other five were off by 0.8 eV on average (about 80%). These checks, and any counts of repeated searches, are from calculations in our DFT code, another code. The quickest 26 of 28 steps that were searched afresh in both codes had the same sort of outcome, though in one a search found only a part of the path. Their r²SCAN+rVV10 barriers and other energies differed by a mean 0.018 eV (under 2%), and by at most 0.05 eV but for two reaction energies (0.13 and 0.28 eV), whose searches probably found different products. The other 2 weren't compared. RPBE has no dispersion term, so can put a state that dispersion binds, as it does a large adsorbed molecule, far too high. The methods' agreement is therefore also counted without it. A value “on a cluster” is a hybrid's on the slab, corrected to the named method on a cluster that is cut from it, and so isn't independent of that hybrid's."], "members": [{"member": "(NH₂)", "note": "Its own record lists a doubt.", "r²SCAN+rVV10": 0.94, "CCSD(T) on a cluster": 1.04, "HSE06-D3(BJ)": 1.1, "rev-vdW-DF2": 1.03, "RPBE": 1.36, "ωB97M-V on a cluster": 1.0}, {"member": "F", "note": "Its own record lists a doubt.", "r²SCAN+rVV10": 0.81, "CCSD(T) on a cluster": 0.9, "HSE06-D3(BJ)": 0.95, "rev-vdW-DF2": 0.9, "RPBE": 1.19, "ωB97M-V on a cluster": 0.84}], "agreement": {"margin": 0.03, "all methods but CCSD(T) on a cluster and RPBE and ωB97M-V on a cluster": {"on_each_member's_sign": {"agree": 2, "disagree": 0}, "on_each_pair's_order": {"agree": 1, "disagree": 0}}, "all methods": {"on_each_member's_sign": {"agree": 2, "disagree": 0}, "on_each_pair's_order": {"agree": 1, "disagree": 0}}, "HSE06-D3(BJ) against r²SCAN+rVV10": {"on_each_member's_sign": {"agree": 2, "disagree": 0}, "on_each_pair's_order": {"agree": 1, "disagree": 0}, "mean_difference": 0.15, "mean_absolute_difference_as_percent_of_the_mean_size": 17.1, "mean_absolute_difference_in_changes_between_members_as_percent_of_their_mean_size": 15.4}, "rev-vdW-DF2 against r²SCAN+rVV10": {"on_each_member's_sign": {"agree": 2, "disagree": 0}, "on_each_pair's_order": {"agree": 1, "disagree": 0}, "mean_difference": 0.09, "mean_absolute_difference_as_percent_of_the_mean_size": 10.3, "mean_absolute_difference_in_changes_between_members_as_percent_of_their_mean_size": 0.0}, "CCSD(T) on a cluster against r²SCAN+rVV10": {"on_each_member's_sign": {"agree": 2, "disagree": 0}, "on_each_pair's_order": {"agree": 1, "disagree": 0}, "mean_difference": 0.095, "mean_absolute_difference_as_percent_of_the_mean_size": 10.9, "mean_absolute_difference_in_changes_between_members_as_percent_of_their_mean_size": 7.7}, "RPBE against r²SCAN+rVV10": {"on_each_member's_sign": {"agree": 2, "disagree": 0}, "on_each_pair's_order": {"agree": 1, "disagree": 0}, "mean_difference": 0.4, "mean_absolute_difference_as_percent_of_the_mean_size": 45.7, "mean_absolute_difference_in_changes_between_members_as_percent_of_their_mean_size": 30.8}, "ωB97M-V on a cluster against r²SCAN+rVV10": {"on_each_member's_sign": {"agree": 2, "disagree": 0}, "on_each_pair's_order": {"agree": 1, "disagree": 0}, "mean_difference": 0.045, "mean_absolute_difference_as_percent_of_the_mean_size": 5.1, "mean_absolute_difference_in_changes_between_members_as_percent_of_their_mean_size": 23.1}}}, {"quantity": "the largest rise on the whole way from the reactants to the products, any desorption included, in eV", "methods_and_checks": ["Plane-wave PAW DFT on slabs in VASP 6.6.1, with no zero-point terms. A learned potential proposed the structures, r²SCAN+rVV10 converged them, and any other method is a single point on those. Where 17 saddles from the same search were set against experiments, mostly for small molecules on silicon and metals, r²SCAN+rVV10's energy from the gas was off by 0.38 eV on average (70% of their mean size), and too low in 16. Against seven measured activation energies of eliminations from silanes, halodisilanes and germanes in the gas, r²SCAN+rVV10 with zero-point terms was off by 0.18 eV on average (8%), and missed our mark on the changes between like reactions (0.28 eV off, or about 100% of their mean size). On those molecules ωB97M-V (7%) and CCSD(T) (5%) met our marks. The highest step of one atom's removal didn't predict the measured activation energies of eight whole etches of Si and SiO₂, and missed our mark. Three of those, all by halogens or their atoms, had a stage for which no path to a stable product was found, and the other five were off by 0.8 eV on average (about 80%). These checks, and any counts of repeated searches, are from calculations in our DFT code, another code. The quickest 26 of 28 steps that were searched afresh in both codes had the same sort of outcome, though in one a search found only a part of the path. Their r²SCAN+rVV10 barriers and other energies differed by a mean 0.018 eV (under 2%), and by at most 0.05 eV but for two reaction energies (0.13 and 0.28 eV), whose searches probably found different products. The other 2 weren't compared. RPBE has no dispersion term, so can put a state that dispersion binds, as it does a large adsorbed molecule, far too high. The methods' agreement is therefore also counted without it. A value “on a cluster” is a hybrid's on the slab, corrected to the named method on a cluster that is cut from it, and so isn't independent of that hybrid's."], "members": [{"member": "(NH₂)", "note": "Its own record lists a doubt. It includes the relay's own desorption. In r²SCAN+rVV10 its surface after the step lies 0.57 eV above the lowest product found, so a better way to the gas may need up to that much less.", "r²SCAN+rVV10": 1.36, "CCSD(T) on a cluster": 1.25, "HSE06-D3(BJ)": 1.42, "rev-vdW-DF2": 1.39, "RPBE": 1.36, "ωB97M-V on a cluster": 1.27}, {"member": "F", "note": "Its own record lists a doubt. It includes the relay's own desorption. In r²SCAN+rVV10 its surface after the step lies 0.49 eV above the lowest product found, so a better way to the gas may need up to that much less.", "r²SCAN+rVV10": 1.25, "CCSD(T) on a cluster": 1.17, "HSE06-D3(BJ)": 1.32, "rev-vdW-DF2": 1.29, "RPBE": 1.19, "ωB97M-V on a cluster": 1.18}], "agreement": {"margin": 0.03, "all methods but CCSD(T) on a cluster and RPBE and ωB97M-V on a cluster": {"on_each_member's_sign": {"agree": 2, "disagree": 0}, "on_each_pair's_order": {"agree": 1, "disagree": 0}}, "all methods": {"on_each_member's_sign": {"agree": 2, "disagree": 0}, "on_each_pair's_order": {"agree": 1, "disagree": 0}}, "HSE06-D3(BJ) against r²SCAN+rVV10": {"on_each_member's_sign": {"agree": 2, "disagree": 0}, "on_each_pair's_order": {"agree": 1, "disagree": 0}, "mean_difference": 0.065, "mean_absolute_difference_as_percent_of_the_mean_size": 5.0, "mean_absolute_difference_in_changes_between_members_as_percent_of_their_mean_size": 9.1}, "rev-vdW-DF2 against r²SCAN+rVV10": {"on_each_member's_sign": {"agree": 2, "disagree": 0}, "on_each_pair's_order": {"agree": 1, "disagree": 0}, "mean_difference": 0.035, "mean_absolute_difference_as_percent_of_the_mean_size": 2.7, "mean_absolute_difference_in_changes_between_members_as_percent_of_their_mean_size": 9.1}, "CCSD(T) on a cluster against r²SCAN+rVV10": {"on_each_member's_sign": {"agree": 2, "disagree": 0}, "on_each_pair's_order": {"agree": 1, "disagree": 0}, "mean_difference": -0.095, "mean_absolute_difference_as_percent_of_the_mean_size": 7.3, "mean_absolute_difference_in_changes_between_members_as_percent_of_their_mean_size": 27.3}, "RPBE against r²SCAN+rVV10": {"on_each_member's_sign": {"agree": 2, "disagree": 0}, "on_each_pair's_order": {"agree": 1, "disagree": 0}, "mean_difference": -0.03, "mean_absolute_difference_as_percent_of_the_mean_size": 2.3, "mean_absolute_difference_in_changes_between_members_as_percent_of_their_mean_size": 54.5}, "ωB97M-V on a cluster against r²SCAN+rVV10": {"on_each_member's_sign": {"agree": 2, "disagree": 0}, "on_each_pair's_order": {"agree": 1, "disagree": 0}, "mean_difference": -0.08, "mean_absolute_difference_as_percent_of_the_mean_size": 6.1, "mean_absolute_difference_in_changes_between_members_as_percent_of_their_mean_size": 18.2}}}, {"quantity": "the saddle's energy from the gas, in eV", "methods_and_checks": ["Plane-wave PAW DFT on slabs in VASP 6.6.1, with no zero-point terms. A learned potential proposed the structures, r²SCAN+rVV10 converged them, and any other method is a single point on those. Where 17 saddles from the same search were set against experiments, mostly for small molecules on silicon and metals, r²SCAN+rVV10's energy from the gas was off by 0.38 eV on average (70% of their mean size), and too low in 16. Against seven measured activation energies of eliminations from silanes, halodisilanes and germanes in the gas, r²SCAN+rVV10 with zero-point terms was off by 0.18 eV on average (8%), and missed our mark on the changes between like reactions (0.28 eV off, or about 100% of their mean size). On those molecules ωB97M-V (7%) and CCSD(T) (5%) met our marks. The highest step of one atom's removal didn't predict the measured activation energies of eight whole etches of Si and SiO₂, and missed our mark. Three of those, all by halogens or their atoms, had a stage for which no path to a stable product was found, and the other five were off by 0.8 eV on average (about 80%). These checks, and any counts of repeated searches, are from calculations in our DFT code, another code. The quickest 26 of 28 steps that were searched afresh in both codes had the same sort of outcome, though in one a search found only a part of the path. Their r²SCAN+rVV10 barriers and other energies differed by a mean 0.018 eV (under 2%), and by at most 0.05 eV but for two reaction energies (0.13 and 0.28 eV), whose searches probably found different products. The other 2 weren't compared. RPBE has no dispersion term, so can put a state that dispersion binds, as it does a large adsorbed molecule, far too high. The methods' agreement is therefore also counted without it. A value “on a cluster” is a hybrid's on the slab, corrected to the named method on a cluster that is cut from it, and so isn't independent of that hybrid's."], "members": [{"member": "(NH₂)", "note": "Its own record lists a doubt.", "r²SCAN+rVV10": -0.43, "CCSD(T) on a cluster": -0.04, "HSE06-D3(BJ)": -0.15, "rev-vdW-DF2": -0.21, "RPBE": 0.8, "ωB97M-V on a cluster": -0.15}, {"member": "F", "note": "Its own record lists a doubt.", "r²SCAN+rVV10": -0.46, "CCSD(T) on a cluster": -0.13, "HSE06-D3(BJ)": -0.24, "rev-vdW-DF2": -0.3, "RPBE": 0.62, "ωB97M-V on a cluster": -0.25}], "agreement": {"margin": 0.03, "all methods but CCSD(T) on a cluster and RPBE and ωB97M-V on a cluster": {"on_each_member's_sign": {"agree": 2, "disagree": 0}, "on_each_pair's_order": {"agree": 0, "disagree": 0, "too_close_to_tell": 1}}, "all methods": {"on_each_member's_sign": {"agree": 0, "disagree": 2}, "on_each_pair's_order": {"agree": 0, "disagree": 0, "too_close_to_tell": 1}}, "HSE06-D3(BJ) against r²SCAN+rVV10": {"on_each_member's_sign": {"agree": 2, "disagree": 0}, "on_each_pair's_order": {"agree": 0, "disagree": 0, "too_close_to_tell": 1}, "mean_difference": 0.25, "mean_absolute_difference_as_percent_of_the_mean_size": 56.2, "mean_absolute_difference_in_changes_between_members_as_percent_of_their_mean_size": 200.0}, "rev-vdW-DF2 against r²SCAN+rVV10": {"on_each_member's_sign": {"agree": 2, "disagree": 0}, "on_each_pair's_order": {"agree": 0, "disagree": 0, "too_close_to_tell": 1}, "mean_difference": 0.19, "mean_absolute_difference_as_percent_of_the_mean_size": 42.7, "mean_absolute_difference_in_changes_between_members_as_percent_of_their_mean_size": 200.0}, "CCSD(T) on a cluster against r²SCAN+rVV10": {"on_each_member's_sign": {"agree": 2, "disagree": 0}, "on_each_pair's_order": {"agree": 0, "disagree": 0, "too_close_to_tell": 1}, "mean_difference": 0.36, "mean_absolute_difference_as_percent_of_the_mean_size": 80.9, "mean_absolute_difference_in_changes_between_members_as_percent_of_their_mean_size": 200.0}, "RPBE against r²SCAN+rVV10": {"on_each_member's_sign": {"agree": 0, "disagree": 2}, "on_each_pair's_order": {"agree": 0, "disagree": 0, "too_close_to_tell": 1}, "mean_difference": 1.16, "mean_absolute_difference_as_percent_of_the_mean_size": 259.6, "mean_absolute_difference_in_changes_between_members_as_percent_of_their_mean_size": 500.0}, "ωB97M-V on a cluster against r²SCAN+rVV10": {"on_each_member's_sign": {"agree": 2, "disagree": 0}, "on_each_pair's_order": {"agree": 0, "disagree": 0, "too_close_to_tell": 1}, "mean_difference": 0.245, "mean_absolute_difference_as_percent_of_the_mean_size": 55.1, "mean_absolute_difference_in_changes_between_members_as_percent_of_their_mean_size": 233.3}}}, {"quantity": "the adsorption energy, in eV", "methods_and_checks": ["Plane-wave PAW DFT on slabs in VASP 6.6.1, with no zero-point terms. A learned potential proposed the structures, r²SCAN+rVV10 converged them, and any other method is a single point on those. Where 17 saddles from the same search were set against experiments, mostly for small molecules on silicon and metals, r²SCAN+rVV10's energy from the gas was off by 0.38 eV on average (70% of their mean size), and too low in 16. Against seven measured activation energies of eliminations from silanes, halodisilanes and germanes in the gas, r²SCAN+rVV10 with zero-point terms was off by 0.18 eV on average (8%), and missed our mark on the changes between like reactions (0.28 eV off, or about 100% of their mean size). On those molecules ωB97M-V (7%) and CCSD(T) (5%) met our marks. The highest step of one atom's removal didn't predict the measured activation energies of eight whole etches of Si and SiO₂, and missed our mark. Three of those, all by halogens or their atoms, had a stage for which no path to a stable product was found, and the other five were off by 0.8 eV on average (about 80%). These checks, and any counts of repeated searches, are from calculations in our DFT code, another code. The quickest 26 of 28 steps that were searched afresh in both codes had the same sort of outcome, though in one a search found only a part of the path. Their r²SCAN+rVV10 barriers and other energies differed by a mean 0.018 eV (under 2%), and by at most 0.05 eV but for two reaction energies (0.13 and 0.28 eV), whose searches probably found different products. The other 2 weren't compared. RPBE has no dispersion term, so can put a state that dispersion binds, as it does a large adsorbed molecule, far too high. The methods' agreement is therefore also counted without it. A value “on a cluster” is a hybrid's on the slab, corrected to the named method on a cluster that is cut from it, and so isn't independent of that hybrid's."], "members": [{"member": "(NH₂)", "note": "Its own record lists a doubt.", "r²SCAN+rVV10": -1.37, "CCSD(T) on a cluster": -1.08, "HSE06-D3(BJ)": -1.25, "rev-vdW-DF2": -1.24, "RPBE": -0.57, "ωB97M-V on a cluster": -1.15}, {"member": "F", "note": "Its own record lists a doubt.", "r²SCAN+rVV10": -1.27, "CCSD(T) on a cluster": -1.03, "HSE06-D3(BJ)": -1.19, "rev-vdW-DF2": -1.2, "RPBE": -0.57, "ωB97M-V on a cluster": -1.09}], "agreement": {"margin": 0.03, "all methods but CCSD(T) on a cluster and RPBE and ωB97M-V on a cluster": {"on_each_member's_sign": {"agree": 2, "disagree": 0}, "on_each_pair's_order": {"agree": 1, "disagree": 0}}, "all methods": {"on_each_member's_sign": {"agree": 2, "disagree": 0}, "on_each_pair's_order": {"agree": 0, "disagree": 0, "too_close_to_tell": 1}}, "HSE06-D3(BJ) against r²SCAN+rVV10": {"on_each_member's_sign": {"agree": 2, "disagree": 0}, "on_each_pair's_order": {"agree": 1, "disagree": 0}, "mean_difference": 0.1, "mean_absolute_difference_as_percent_of_the_mean_size": 7.6, "mean_absolute_difference_in_changes_between_members_as_percent_of_their_mean_size": 40.0}, "rev-vdW-DF2 against r²SCAN+rVV10": {"on_each_member's_sign": {"agree": 2, "disagree": 0}, "on_each_pair's_order": {"agree": 1, "disagree": 0}, "mean_difference": 0.1, "mean_absolute_difference_as_percent_of_the_mean_size": 7.6, "mean_absolute_difference_in_changes_between_members_as_percent_of_their_mean_size": 60.0}, "CCSD(T) on a cluster against r²SCAN+rVV10": {"on_each_member's_sign": {"agree": 2, "disagree": 0}, "on_each_pair's_order": {"agree": 1, "disagree": 0}, "mean_difference": 0.265, "mean_absolute_difference_as_percent_of_the_mean_size": 20.1, "mean_absolute_difference_in_changes_between_members_as_percent_of_their_mean_size": 50.0}, "RPBE against r²SCAN+rVV10": {"on_each_member's_sign": {"agree": 2, "disagree": 0}, "on_each_pair's_order": {"agree": 0, "disagree": 0, "too_close_to_tell": 1}, "mean_difference": 0.75, "mean_absolute_difference_as_percent_of_the_mean_size": 56.8, "mean_absolute_difference_in_changes_between_members_as_percent_of_their_mean_size": 100.0}, "ωB97M-V on a cluster against r²SCAN+rVV10": {"on_each_member's_sign": {"agree": 2, "disagree": 0}, "on_each_pair's_order": {"agree": 1, "disagree": 0}, "mean_difference": 0.2, "mean_absolute_difference_as_percent_of_the_mean_size": 15.2, "mean_absolute_difference_in_changes_between_members_as_percent_of_their_mean_size": 40.0}}}, {"quantity": "the reaction energy, in eV", "methods_and_checks": ["Plane-wave PAW DFT on slabs in VASP 6.6.1, with no zero-point terms. A learned potential proposed the structures, r²SCAN+rVV10 converged them, and any other method is a single point on those. Where 17 saddles from the same search were set against experiments, mostly for small molecules on silicon and metals, r²SCAN+rVV10's energy from the gas was off by 0.38 eV on average (70% of their mean size), and too low in 16. Against seven measured activation energies of eliminations from silanes, halodisilanes and germanes in the gas, r²SCAN+rVV10 with zero-point terms was off by 0.18 eV on average (8%), and missed our mark on the changes between like reactions (0.28 eV off, or about 100% of their mean size). On those molecules ωB97M-V (7%) and CCSD(T) (5%) met our marks. The highest step of one atom's removal didn't predict the measured activation energies of eight whole etches of Si and SiO₂, and missed our mark. Three of those, all by halogens or their atoms, had a stage for which no path to a stable product was found, and the other five were off by 0.8 eV on average (about 80%). These checks, and any counts of repeated searches, are from calculations in our DFT code, another code. The quickest 26 of 28 steps that were searched afresh in both codes had the same sort of outcome, though in one a search found only a part of the path. Their r²SCAN+rVV10 barriers and other energies differed by a mean 0.018 eV (under 2%), and by at most 0.05 eV but for two reaction energies (0.13 and 0.28 eV), whose searches probably found different products. The other 2 weren't compared. RPBE has no dispersion term, so can put a state that dispersion binds, as it does a large adsorbed molecule, far too high. The methods' agreement is therefore also counted without it. A value “on a cluster” is a hybrid's on the slab, corrected to the named method on a cluster that is cut from it, and so isn't independent of that hybrid's."], "members": [{"member": "(NH₂)", "note": "Its own record lists a doubt. It's to the lowest product found, which is at another bond or site than the path. The path's own is -0.01 eV in r²SCAN+rVV10.", "r²SCAN+rVV10": -0.58, "HSE06-D3(BJ)": -0.42, "rev-vdW-DF2": -0.47, "RPBE": -0.13}, {"member": "F", "note": "Its own record lists a doubt. It's to the lowest product found, which is at another bond or site than the path. The path's own is -0.03 eV in r²SCAN+rVV10.", "r²SCAN+rVV10": -0.51, "HSE06-D3(BJ)": -0.37, "rev-vdW-DF2": -0.42, "RPBE": -0.11}], "agreement": {"margin": 0.03, "all methods but RPBE": {"on_each_member's_sign": {"agree": 2, "disagree": 0}, "on_each_pair's_order": {"agree": 1, "disagree": 0}}, "all methods": {"on_each_member's_sign": {"agree": 2, "disagree": 0}, "on_each_pair's_order": {"agree": 0, "disagree": 0, "too_close_to_tell": 1}}, "HSE06-D3(BJ) against r²SCAN+rVV10": {"on_each_member's_sign": {"agree": 2, "disagree": 0}, "on_each_pair's_order": {"agree": 1, "disagree": 0}, "mean_difference": 0.15, "mean_absolute_difference_as_percent_of_the_mean_size": 27.5, "mean_absolute_difference_in_changes_between_members_as_percent_of_their_mean_size": 28.6}, "rev-vdW-DF2 against r²SCAN+rVV10": {"on_each_member's_sign": {"agree": 2, "disagree": 0}, "on_each_pair's_order": {"agree": 1, "disagree": 0}, "mean_difference": 0.1, "mean_absolute_difference_as_percent_of_the_mean_size": 18.3, "mean_absolute_difference_in_changes_between_members_as_percent_of_their_mean_size": 28.6}, "RPBE against r²SCAN+rVV10": {"on_each_member's_sign": {"agree": 2, "disagree": 0}, "on_each_pair's_order": {"agree": 0, "disagree": 0, "too_close_to_tell": 1}, "mean_difference": 0.425, "mean_absolute_difference_as_percent_of_the_mean_size": 78.0, "mean_absolute_difference_in_changes_between_members_as_percent_of_their_mean_size": 71.4}}}]}